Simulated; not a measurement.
{"formula": "Li2EuGeS4", "space_group": "I-42m", "property": "the gap in a hybrid made for molecules, with unscreened exchange at long range", "method": {"name": "a long-range corrected hybrid, starting from the crystal as relaxed in r²SCAN", "program": "our DFT code", "settings": {"hybrid": "CAM-B3LYP"}, "run_in": "CAM-B3LYP", "as_run": ["Our DFT code calculated the crystal as relaxed in r²SCAN, with no atom moved and in its magnetic order, in CAM-B3LYP, which has 19% exact exchange at short range and 65% at long range, with parameters fitted to molecules."], "in_general": "CAM-B3LYP (Yanai et al., 2004) and LC-ωPBE (Vydrov and Scuseria, 2006) lack a crystal's screening. Spin–orbit coupling and zero-point motion are left out. Allowing for those, in our tests CAM-B3LYP's gaps were 1 to 3 eV too wide in semiconductors and main-group oxides, and LC-ωPBE's 4 to 5, reaching 5 and 7 with partly filled d shells. CAM-B3LYP was within about 1 eV in alkali halides and alkaline-earth fluorides. Our DFT code gives the levels and the moments. Our own scripts find the band edges, taking levels between the k-mesh's points from a like hybrid of shorter range.", "caveats": ["With divalent europium a hybrid's gap can depend on the code. In HSE06, on the same structures of 18 such crystals, VASP's gap was 6 to about 75% narrower than that of our DFT code, with a median of 13%. The difference was mostly about 0.2 eV, so it matters most in narrow gaps. Our DFT code is probably nearer to HSE06's own result, since its all-electron and PAW gaps agreed within 3% in three such crystals, though no independent code has confirmed that."]}, "notes": ["Our DFT code calculated the crystal as relaxed in r²SCAN, with no atom moved and in its magnetic order, in CAM-B3LYP, which has 19% exact exchange at short range and 65% at long range, with parameters fitted to molecules."], "structure": {"cell": {"a": 6.539, "c": 7.691}, "sites": [["Li", "4d", 0, 0.5, 0.25], ["Eu", "2a", 0, 0, 0], ["Ge", "2b", 0, 0, 0.5], ["S", "8i", 0.1973, 0.1973, 0.336]], "relaxed_in": "r²SCAN", "starting_structure": "a measured one from the Crystallography Open Database"}, "values": {"band_gap_by_CAM-B3LYP_in_eV": 5.23}, "notes_on_the_results": {"notes": ["Band gap (CAM-B3LYP): 5.23 eV, indirect. The least direct gap is 5.31 eV. That is in the zone of the magnetic cell, which is twice as large as the crystal's primitive cell and folds its bands. r²SCAN's own gap is 0.36 eV, and its least direct gap is 0.39 eV. With divalent europium this gap depends on the code: VASP's is usually narrower than our DFT code's.", "Moments in CAM-B3LYP: Eu 6.92 (6.87 before) μB, with a net moment of 0.00 μB per formula unit."]}, "run_times": {"this_calculation": ["Our DFT code, CAM-B3LYP single point (16 atoms, 32 k-points, spin-polarised): 2.2 min on 16 vCPUs (AMD EPYC)."]}}